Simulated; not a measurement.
{"formula": "ThRhSb", "space_group": "F-43m", "property": "Seebeck coefficient against doping and temperature", "of": {"carriers": "electrons"}, "method": {"name": "Boltzmann equation at a constant relaxation time, on r²SCAN's bands with spin–orbit coupling and without rVV10", "program": "The DFT code and BoltzTraP2 26.3.1", "known_error": "In our tests on 18 doped crystals with gaps under 1 eV in r²SCAN, it missed 76 measured coefficients by 24 μV/K in the median, and nine in ten by under 100."}, "notes": ["BoltzTraP2 interpolated the bands from 216 k-points that symmetry leaves distinct, and misses further points near the edges by about 2 meV.", "In an intermetallic compound of a transition metal, HSE06 can make the gap far too wide.", "Each mass is that of one parabolic band with as many electrons and the same conductivity or Seebeck coefficient. Those are of the electrons alone, and count the undoped crystal's own among them.", "While one sign of carrier conducts, the coefficient depends on how the relaxation time changes with energy, and not on its length. The second set of values has scattering in proportion to the density of states, which in doped crystals missed measurements by more, nearly always falling short, and sometimes had the wrong sign.", "The highest power factor is sought among the dopings of 10¹⁷ to 10²¹ per cm³ that give the coefficient the carriers' own sign, and leave the Fermi level within 0.5 eV of the gap.", "Doping only moves the Fermi level in the static crystal's bands, which is crude at 10²¹ per cm³. Phonon drag and polarons are left out, and whether the crystal can be so doped or so heated isn't calculated.", "The remaining notes are on the crystal's structure and ground state.", "Without spin–orbit coupling, a narrow gap in r²SCAN+rVV10 of a compound of Sb, Te, Hg or Tl can be too wide as well as too narrow."], "caution": "Some of these results are doubtful; see the notes after them.", "values": {"net_doping_per_cm3": [1e+18, 1e+19, 1e+20, 1e+21], "seebeck_coefficient_microvolt_per_K": {"300 K": [-550, -353, -168, -52], "600 K": [-646, -449, -257, -102], "900 K": [-290, -495, -317, -146]}, "seebeck_coefficient_with_scattering_by_density_of_states_microvolt_per_K": {"300 K": [-493, -297, -119, -5], "600 K": [-580, -383, -190, -32], "900 K": [-354, -426, -242, -66]}, "conductivity_over_relaxation_time_1e18_per_ohm_m_s": {"300 K": [0.069, 0.69, 6.6, 49], "600 K": [0.058, 0.58, 5.6, 43], "900 K": [0.12, 0.48, 4.6, 37]}, "undoped_seebeck_coefficient_microvolt_per_K": {"600 K": -100, "900 K": -76}, "undoped_seebeck_coefficient_with_scattering_by_density_of_states_microvolt_per_K": {"600 K": -184, "900 K": -208}, "undoped_conductivity_over_relaxation_time_1e18_per_ohm_m_s": {"600 K": 0.0028, "900 K": 0.1}, "undoped_carriers_of_each_sign_per_cm3": {"600 K": 2.7e+16, "900 K": 1.3e+18}, "fermi_level_above_the_conduction_band_bottom_eV": {"300 K": [-0.1, -0.04, 0.03, 0.19], "600 K": [-0.26, -0.14, -0.02, 0.17], "900 K": [-0.41, -0.27, -0.09, 0.13]}, "conductivity_mass_in_electron_masses": {"300 K": [0.41, 0.41, 0.43, 0.58], "600 K": [0.48, 0.49, 0.5, 0.65], "900 K": [0.6, 0.6, 0.62, 0.76]}, "seebeck_mass_in_electron_masses": {"300 K": [1.5, 1.5, 1.6, 1.8], "600 K": [1.6, 1.6, 1.7, 1.9], "900 K": [1.8, 1.8, 1.8, 1.9]}, "highest_power_factor_over_relaxation_time_1e10_W_per_m_K2_s": {"300 K": 19, "600 K": 49, "900 K": 79}, "doping_at_that_power_factor_per_cm3": {"300 K": 2e+20, "600 K": 5e+20, "900 K": 9e+20}, "seebeck_coefficient_at_that_power_factor_microvolt_per_K": {"300 K": -137, "600 K": -145, "900 K": -155}, "gap_of_these_bands_eV": 0.9}, "structure": {"cell": {"a": 6.679}, "sites": [["Th", "4a", 0, 0, 0], ["Rh", "4c", 0.25, 0.25, 0.25], ["Sb", "4b", 0.5, 0.5, 0.5]], "relaxed_in": "r²SCAN+rVV10", "starting_structure": "a calculated one from the Materials Project"}, "ground_state": {"method": "r²SCAN+rVV10", "program": "dft", "energy_above_hull_meV_per_atom": 0, "magnetic_order": "none"}, "notes_on_the_results": {"notes": ["The undoped crystal's own electrons and holes change the coefficient by 10 μV/K or more up to 10¹⁹ per cm³ at 900 K, and the second set's often at heavier doping and lower temperature too. Those values hang on the gap, and on giving electrons and holes the same relaxation time. HSE06 gives these bands a gap of 1.15 eV.", "The bands have a gap of 0.90 eV, against a gap of 0.92 eV without spin–orbit coupling. r²SCAN puts empty f bands too low and filled ones too high, so these results would be unreliable if the narrow f bands of Th lay near a band edge, which this calculation doesn't tell.", "Within 0.3 eV of their bottom, the conduction bands have minima at a point near k = (0.48, 0, 0) (6 valleys). Here k is in the reciprocal axes of the conventional cell. Valleys with a barrier of under 15 meV between them count as one.", "The undoped values hang on the gap, and the coefficient above all on the assumption that electrons and holes have the same relaxation time. At 600 K they hold only for a perfect crystal, since a real one's defects can outnumber so few carriers. At 300 K the gap is too wide for the sums to give them."]}, "run_times": {"this_property": ["r²SCAN single point, 2 runs (3 atoms): 4 s (5×5×5 k-mesh) and 6 s (8×8×8 k-mesh) on 4 vCPUs (AMD EPYC).", "r²SCAN single point with band energies, 2 runs (3 atoms, 7×7×7 k-mesh): 6 s (bands at 8 k-points) and 7 s (bands at 72 k-points) on 4 vCPUs (AMD EPYC).", "r²SCAN+SOC single point with band energies, 4 runs (3 atoms, 6×6×6 k-mesh): from 7 s (bands at 11 k-points) to 20 s (bands at 102 k-points) on 4 vCPUs, summing to 51 s.", "BoltzTraP2, band interpolation and Boltzmann transport (3 atoms, 14 bands, 216 irreducible k-points): 19 s on 4 vCPUs (AMD EPYC).", "BoltzTraP2, band interpolation and search for valleys (3 atoms, 14 bands, 216 irreducible k-points): 23 s on 4 vCPUs (AMD EPYC).", "Together these used 7.7 vCPU-minutes."]}}